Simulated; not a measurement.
{"formula": "Ca2Ti7O16", "space_group": "R-3", "property": "Seebeck coefficient against doping and temperature", "of": {"carriers": "holes"}, "method": {"name": "Boltzmann equation at a constant relaxation time, on r²SCAN's bands with spin–orbit coupling", "program": "The DFT code and BoltzTraP2 26.3.1", "known_error": "In our only tests with gaps over 1 eV in r²SCAN, on three oxides and TiCoSb, whose gaps reach 2.2 eV, it fell short of all 14 measured coefficients, typically by a third. Our checks add no k-points between the lines that a note describes, so a value can occasionally be off by several times what they show, above all where many bands cross near an edge, as in a supercell."}, "notes": ["Each mass is that of one parabolic band with as many holes and the same conductivity or Seebeck coefficient.", "The values without an axis are for grains of all orientations side by side.", "While one sign of carrier conducts, the coefficient depends on how the relaxation time changes with energy, and not on its length. The second set of values has scattering in proportion to the density of states, which in doped crystals missed measurements by more, nearly always falling short, and sometimes had the wrong sign.", "Doping only moves the Fermi level in the static crystal's bands, which is crude at 10²¹ per cm³. Phonon drag and polarons are left out, and whether the crystal can be so doped or so heated isn't calculated.", "The remaining notes are on the crystal's structure and ground state.", "The gap in r²SCAN is typically 20 to 30% too narrow, by our tests."], "caution": "Some of these results are doubtful; see the notes after them.", "structure": {"cell": {"a": 6.033, "c": 24.752}, "sites": [["Ca", "6c", 0, 0, 0.3327], ["Ti", "3a", 0, 0, 0], ["Ti", "18f", 0.0006, 0.3767, 0.1157], ["O", "6c", 0, 0, 0.2341], ["O", "6c", 0, 0, 0.428], ["O", "18f", 0.0087, 0.7285, 0.9573], ["O", "18f", 0.0186, 0.7327, 0.1367]], "relaxed_in": "r²SCAN", "starting_structure": "a guess, made by putting other elements into another crystal's structure, and relaxing or resizing it with learned potentials"}, "values": {"net_doping_per_cm3": [1e+18, 1e+19, 1e+20, 1e+21], "seebeck_coefficient_microvolt_per_K": {"300 K": [669, 471, 276, 110], "600 K": [767, 569, 372, 188], "900 K": [815, 617, 419, 226]}, "seebeck_coefficient_with_scattering_by_density_of_states_microvolt_per_K": {"300 K": [628, 430, 237, 62], "600 K": [708, 510, 312, 127], "900 K": [758, 560, 362, 172]}, "seebeck_coefficient_by_axis_microvolt_per_K": {"a": {"300 K": [670, 472, 276, 101], "600 K": [756, 558, 361, 174], "900 K": [803, 605, 407, 214]}, "c": {"300 K": [658, 461, 275, 206], "600 K": [847, 649, 453, 264], "900 K": [875, 677, 478, 276]}}, "conductivity_over_relaxation_time_1e18_per_ohm_m_s": {"300 K": [0.0075, 0.075, 0.75, 7.1], "600 K": [0.007, 0.07, 0.7, 6.7], "900 K": [0.0063, 0.063, 0.63, 6.1]}, "conductivity_over_relaxation_time_by_axis_1e18_per_ohm_m_s": {"a": {"300 K": [0.01, 0.1, 1.0, 9.8], "600 K": [0.0093, 0.093, 0.92, 8.6], "900 K": [0.0079, 0.079, 0.78, 7.4]}, "c": {"300 K": [0.0018, 0.018, 0.17, 1.7], "600 K": [0.0025, 0.025, 0.25, 3.0], "900 K": [0.0031, 0.031, 0.32, 3.4]}}, "fermi_level_below_the_valence_band_top_eV": {"300 K": [-0.14, -0.08, -0.01, 0.08], "600 K": [-0.33, -0.21, -0.09, 0.05], "900 K": [-0.55, -0.37, -0.19, 0.0]}, "conductivity_mass_in_electron_masses": {"300 K": [3.7, 3.7, 3.8, 4.0], "600 K": [4.0, 4.0, 4.0, 4.2], "900 K": [4.5, 4.5, 4.5, 4.6]}, "seebeck_mass_in_electron_masses": {"300 K": [3.9, 3.9, 3.9, 4.0], "600 K": [4.2, 4.2, 4.2, 4.3], "900 K": [4.0, 4.0, 4.0, 4.0]}, "highest_power_factor_over_relaxation_time_1e10_W_per_m_K2_s": {"300 K": 8.6, "600 K": 24, "900 K": 31}, "doping_at_that_power_factor_per_cm3": {"300 K": 1e+21, "600 K": 1e+21, "900 K": 1e+21}, "seebeck_coefficient_at_that_power_factor_microvolt_per_K": {"300 K": 110, "600 K": 188, "900 K": 226}, "gap_of_these_bands_eV": 2.95}, "ground_state": {"method": "r²SCAN", "program": "dft", "energy_above_hull_meV_per_atom": 43, "magnetic_order": "none"}, "notes_on_the_results": {"notes": ["The bands have a gap of 2.95 eV, against a gap of 2.95 eV without spin–orbit coupling.", "Within 0.3 eV of their top, the valence bands have maxima at the zone-boundary point k = (0, 0, 1.5) (one valley), at Γ (one valley, 0.10 eV lower) and at Γ (one valley, 0.12 eV lower). Here k is in the reciprocal axes of the conventional cell. Valleys with a barrier of under 15 meV between them count as one. Where two bands cross, the interpolation can make the crossing look like a valley.", "The sums count the calculated bands' states within 1.2 eV of the band edges, with BoltzTraP2's limit on the Fermi function's argument (fd._FD_XMAX) set to 60. For the second set, our script finds the mean squared velocity at each energy in bins of 0.005 meV, on up to eight randomly shifted k-meshes.", "BoltzTraP2 interpolated the bands from 425 k-points that symmetry leaves distinct, and misses further points near the edges by about 1 meV. The crystal's lattice planes lie up to 8.3 Å apart, so each k-point near a band edge was put on a line of 16 across the zone, at right angles to those planes. As a check, the sums were repeated with lines of half as many, and with a Fourier series that is smoother from one line to the next, each time with other random shifts. That changes the given tables of Seebeck coefficients and conductivities by 1% or less, with a coefficient's size taken as at least 86 μV/K and at most 500.", "The highest power factor is sought among the dopings of 10¹⁷ to 10²¹ per cm³ that give the coefficient the carriers' own sign, and leave the Fermi level within 0.5 eV of the gap. At 300, 600 and 900 K it is still rising at one of those limits."]}, "run_times": {"this_property": ["r²SCAN+SOC single point with band energies, 2 runs (25 atoms, 49 k-points): 24 s (bands at 35 k-points) and 63 s (bands at 107 k-points) on 16 vCPUs (AMD EPYC).", "r²SCAN+SOC single point with band energies, 2 runs (25 atoms, 49 k-points): 4.4 min (bands at 165 k-points) and 13 min (bands at 164 k-points) on 16 vCPUs (Intel Xeon).", "BoltzTraP2, band interpolation and Boltzmann transport, 3 runs (25 atoms, 26 bands): from 29 s (425 irreducible k-points) to 32 s (213 irreducible k-points) on 4 vCPUs (AMD EPYC), summing to 91 s.", "BoltzTraP2, band interpolation and search for valleys (25 atoms, 26 bands, 102 irreducible k-points): 2 s on 4 vCPUs (Intel Xeon).", "Together these used 5.2 vCPU-hours."]}}